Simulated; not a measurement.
{"material": "amorphous Al₀.₇Si₀.₃O₁.₆₅ on InAlAs₂", "family": "amorphous insulators on silicon, germanium and other cubic channels", "design": {"channel": "InAlAs2", "host": "Al", "guest": "Si", "share": 0.3, "nitrogen": 0}, "what": "band alignment of amorphous Al₀.₇Si₀.₃O₁.₆₅ and InAlAs₂(001), as the mean of 10 stacks", "method": "A stack is periodic, with two abrupt interfaces on InAlAs₂(001), and has no native oxide, interlayer or hydrogen. No fixed charge is added. Both of the channel's faces end in Al and In. The insulator has just enough extra anions to take the electrons of the faces' cut bonds. The channel is an unstrained, ordered cell of eight atoms, and not a random alloy. The insulator was melted and quenched between the faces by the learned potential PET-MAD, with every mass set to 25 u, under restraints that keep the channel whole, its back bonds free of anions, the anions apart and the film unpolarised. Then r²SCAN relaxed it for up to about eight steps at one k-point, with the channel's inner planes held, and lined up the two sides by the potentials at their atoms. The insulator's edges are medians over 6 cells of the glass alone, which PET-MAD quenched and r²SCAN relaxed. They are from PBE0 with 1/ε∞ of exact exchange, in one snapshot of PET-MAD's zero-point and 300 K vibrations. The channel's edges are HSE06's at r²SCAN's lattice, with the valence edge raised as spin–orbit coupling raises r²SCAN's. The code is our DFT code, but for the channel's lattice and spin–orbit shift and the glass's ε∞, which are VASP's. VASP is version 6.6.1, in our patched build r9 for the channel, and our patched build r10 for the permittivity. Stacks and cells of the glass are tested by their structures, with limits of our own, and those that fail are left out of the means. A stack fails if no chain of bonds leads through its insulator, if it holds a molecule of N₂, or if it partly crystallised. A cell of the glass fails for either of the last two reasons, and also counts as partly crystallised if neighbouring cations' bond-order vectors q₆ overlap by over 0.5 on average. One with a bond between two anions is also run in r²SCAN on 2×2×2 k-points, and fails unless it has a gap of at least 0.5 eV there. Any that fail several tests are counted under only one. The method's own check against measurements was made without these tests. PET-MAD gives forces in two ways, as the gradient of its energy and by a quicker direct prediction, which needn't agree with it. The glass alone was quenched with the gradient. The stacks, and the glasses in the method's own check against measurements, were quenched with the direct forces. On average, the middles of the stacks' films are 99% as dense as the glass. The optical permittivity is from r²SCAN in VASP.", "check_against_measurements": {"summary": "This method failed its check, against internal photoemission from one group on 12 channels and photoemission from seven groups on silicon. Between channels, a change in the insulator's conduction edge over the channel's valence edge was 0.68 eV off (root mean square), where 0.5 was allowed and predicting no change gives 0.70. A change of insulator was 0.69 eV off for electrons, against 0.64, and 0.87 for holes, against 0.92. Without silica, both were about twice as far off as predicting no change. Against internal photoemission, the conduction edges of insulators other than silica lay 0.5 eV too low on silicon, on average, and 0.5 eV too high on germanium. Barriers for holes were 0.7 eV too high on average, and Al₂O₃'s and HfO₂'s on silicon 0.9 to 2.3 eV too high. Nine of the alloy channels weren't compared, SiGe among them. The channel's gap, which the barrier for electrons subtracts, is unchecked, as are the density, the permittivity and the bonds.", "properties": {}}, "caveats": ["The potential feels no long-range field, and it sets where the ions near the interface end up, and so the interface's dipole. Melting eight pairs again in r²SCAN moved their mean barriers by up to 0.7 eV, and the standard errors leave that out.", "A stack has a gap if r²SCAN gives it over 0.3 eV at its one k-point. The others are averaged in, and the mean is unsound if they are the majority.", "By our own rule, a cell is partly crystallised if its cations' strongest Bragg peak is over half a perfect crystal's. Glassy ones have 0.15 to 0.4 of it, and some lie between.", "The hybrid's gaps of these glasses can miss those of real films by about 2 eV either way. Silica's is 9.9 eV against a measured 8.9 (Afanas'ev and Stesmans, 2000)."], "against_photoemission": "This very pair wasn't compared. In the check's Al₂O₃ on InAlAs₂, the insulator's conduction edge over the channel's valence edge is 0.50 eV below one group's measured value, and the barrier for holes is 1.56 eV above what follows from that group's gap of the insulator. This design may miss by another amount.", "percent_of_stacks_with_a_gap": 100.0, "channel_gap_ev": 1.361, "values": {"electron_barrier_ev": 2.948, "hole_barrier_ev": 3.538, "insulator_gap_ev": 7.847, "density_g_cm3": 2.523, "optical_permittivity": 2.377}, "standard_errors_of_sampling": {"electron_barrier_ev": 0.111, "hole_barrier_ev": 0.166, "insulator_gap_ev": 0.149, "density_g_cm3": 0.023, "optical_permittivity": 0.01}, "standard_deviation_between_stacks_ev": 0.306, "with_the_glass_edges_from": {"r2scan": {"electron_barrier_ev": 1.938, "hole_barrier_ev": 1.228}, "hse06": {"electron_barrier_ev": 2.181, "hole_barrier_ev": 2.08}, "dielectric_dependent_pbe0_at_rest": {"electron_barrier_ev": 3.091, "hole_barrier_ev": 3.641}}, "tests_of_the_structures": {"stacks": {"calculated": 10, "passed": 10}, "cells_of_the_glass": {"calculated": 6, "passed": 6}}, "definitions": "The barrier for holes is the channel's valence edge less the insulator's, and that for electrons is the insulator's conduction edge less the channel's. By our own rule, the glass's valence edge passes over one filled level for every 20 anions, which in oxides usually puts it 0.2 to 0.7 eV under the highest, and with nitrogen can put it further. Its conduction edge passes over up to as many empty levels that are spread over fewer than ten atoms.", "run_times": ["r²SCAN and HSE06 on the channel's crystal in our DFT code (8 atoms): 322 s on 16 vCPUs (Intel Xeon).", "melt and quench of the insulator on the channel with PET-MAD, 10 runs (267 atoms): 872 to 1,167 s each on 16 vCPUs (AMD EPYC, Intel Xeon).", "r²SCAN relaxation of the stack in our DFT code, 10 runs (267 atoms): 198 to 991 s each on 16 vCPUs (AMD EPYC, Intel Xeon).", "melt, quench and vibrations of the glass with PET-MAD, on its energy's gradient, 6 runs (122 atoms): 3,114 to 6,176 s each on 4 vCPUs (AMD EPYC, Intel Xeon).", "r²SCAN relaxation of the glass in our DFT code, 6 runs (122 atoms): 150 to 490 s each on 16 vCPUs (AMD EPYC, Intel Xeon).", "levels of the glass in our DFT code, once with HSE06 and twice with dielectric-dependent PBE0, 6 runs (122 atoms): 171 to 415 s each on 16 vCPUs (AMD EPYC, Intel Xeon)."]}